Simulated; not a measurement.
{"formula": "BiBO3", "space_group": "P2_1/c", "property": "Seebeck coefficient against doping and temperature", "of": {"carriers": "electrons"}, "method": {"name": "Boltzmann equation at a constant relaxation time, on HSE06's bands with spin–orbit coupling, as our own script fitted them to its levels and r²SCAN's", "program": "The DFT code and BoltzTraP2 26.3.1", "known_error": "In our only tests with gaps over 1 eV in r²SCAN, on three oxides and TiCoSb, whose gaps reach 2.2 eV, it fell short of all 14 measured coefficients, typically by a third."}, "notes": ["BoltzTraP2 interpolated the bands from 302 k-points that symmetry leaves distinct, and misses further points near the edges by about 1 meV.", "Each mass is that of one parabolic band with as many electrons and the same conductivity or Seebeck coefficient.", "The values without an axis are for grains of all orientations side by side. In so low a symmetry the axes are the conductivity's principal ones, which are found anew at each doping and temperature.", "While one sign of carrier conducts, the coefficient depends on how the relaxation time changes with energy, and not on its length. The second set of values has scattering in proportion to the density of states, which in doped crystals missed measurements by more, nearly always falling short, and sometimes had the wrong sign.", "Doping only moves the Fermi level in the static crystal's bands, which is crude at 10²¹ per cm³. Phonon drag and polarons are left out, and whether the crystal can be so doped or so heated isn't calculated.", "The remaining notes are on the crystal's structure and ground state.", "With spin–orbit coupling a gap in r²SCAN is usually too narrow, so it needn't be nearer the real one than the gap without."], "caution": "Some of these results are doubtful; see the notes after them.", "values": {"net_doping_per_cm3": [1e+18, 1e+19, 1e+20, 1e+21], "seebeck_coefficient_microvolt_per_K": {"300 K": [-725, -527, -332, -152], "600 K": [-793, -595, -396, -199], "900 K": [-817, -618, -420, -219]}, "seebeck_coefficient_with_scattering_by_density_of_states_microvolt_per_K": {"300 K": [-669, -472, -280, -137], "600 K": [-784, -586, -389, -202], "900 K": [-820, -622, -424, -227]}, "seebeck_coefficient_by_axis_microvolt_per_K": {"best conducting": {"300 K": [-704, -506, -310, -130], "600 K": [-771, -573, -375, -179], "900 K": [-800, -602, -404, -206]}, "second": {"300 K": [-739, -541, -346, -172], "600 K": [-814, -616, -417, -217], "900 K": [-834, -635, -437, -235]}, "third": {"300 K": [-757, -559, -362, -167], "600 K": [-804, -606, -407, -208], "900 K": [-820, -621, -422, -218]}}, "conductivity_over_relaxation_time_1e18_per_ohm_m_s": {"300 K": [0.0079, 0.079, 0.78, 7.1], "600 K": [0.0069, 0.069, 0.69, 6.6], "900 K": [0.0063, 0.063, 0.63, 6.1]}, "conductivity_over_relaxation_time_by_axis_1e18_per_ohm_m_s": {"best conducting": {"300 K": [0.012, 0.12, 1.2, 9.7], "600 K": [0.0089, 0.089, 0.88, 8.0], "900 K": [0.0074, 0.074, 0.73, 6.9]}, "second": {"300 K": [0.0059, 0.059, 0.58, 6.0], "600 K": [0.0061, 0.061, 0.61, 6.2], "900 K": [0.0061, 0.061, 0.61, 6.1]}, "third": {"300 K": [0.0057, 0.057, 0.57, 5.7], "600 K": [0.0057, 0.057, 0.57, 5.7], "900 K": [0.0054, 0.054, 0.54, 5.3]}}, "fermi_level_above_the_conduction_band_bottom_eV": {"300 K": [-0.15, -0.1, -0.03, 0.04], "600 K": [-0.36, -0.25, -0.12, 0.01], "900 K": [-0.59, -0.41, -0.23, -0.03]}, "conductivity_mass_in_electron_masses": {"300 K": [3.6, 3.6, 3.6, 4.0], "600 K": [4.1, 4.1, 4.1, 4.2], "900 K": [4.5, 4.5, 4.5, 4.6]}, "seebeck_mass_in_electron_masses": {"300 K": [6.0, 6.0, 6.1, 6.2], "600 K": [5.1, 5.1, 5.1, 4.8], "900 K": [4.1, 4.1, 4.0, 3.8]}, "highest_power_factor_over_relaxation_time_1e10_W_per_m_K2_s": {"300 K": 16, "600 K": 26, "900 K": 29}, "doping_at_that_power_factor_per_cm3": {"300 K": 9e+20, "600 K": 1e+21, "900 K": 1e+21}, "seebeck_coefficient_at_that_power_factor_microvolt_per_K": {"300 K": -157, "600 K": -199, "900 K": -219}, "gap_of_these_bands_eV": 3.94}, "structure": {"cell": {"a": 6.616, "b": 5.052, "c": 8.321, "beta": 109.25}, "sites": [["Bi", "4e", 0.2414, 0.2395, 0.1237], ["B", "4e", 0.2895, 0.7472, 0.8878], ["O", "4e", 0.1651, 0.6229, 0.4663], ["O", "4e", 0.2614, 0.0223, 0.363], ["O", "4e", 0.4296, 0.615, 0.3281]], "relaxed_in": "r²SCAN", "starting_structure": "a measured one from the Crystallography Open Database"}, "ground_state": {"method": "r²SCAN", "program": "dft", "energy_above_hull_meV_per_atom": 0, "magnetic_order": "none"}, "notes_on_the_results": {"notes": ["The bands are r²SCAN's, corrected by a fit to HSE06's own levels at 38 k-points. Near the edges the fit misses a point that is left out of it by about 2 meV, on average.", "The bands have a gap of 3.94 eV, against a gap of 3.23 eV in r²SCAN with spin–orbit coupling.", "Within 0.3 eV of their bottom, the conduction bands have minima at a point near k = (0.45, 0.46, −0.12) (one valley) and at the zone-boundary point k = (0.5, 0, 0) (one valley, 0.12 eV higher). Here k is in the reciprocal axes of the conventional cell. Valleys with a barrier of under 15 meV between them count as one.", "The highest power factor is sought among the dopings of 10¹⁷ to 10²¹ per cm³ that give the coefficient the carriers' own sign, and leave the Fermi level within 0.5 eV of the gap. At 600 and 900 K it is still rising at one of those limits.", "The remaining notes are on the crystal's structure and ground state.", "Without spin–orbit coupling, a wide gap in r²SCAN of an oxide of Bi is typically within about 10% of the measured edge of absorption."]}, "run_times": {"this_property": ["r²SCAN+SOC single point with band energies, 8 runs (20 atoms, 36 k-points): from 11 s (bands at 8 k-points) to 39 s (bands at 81 k-points) on 16 vCPUs (AMD EPYC), summing to 3.3 min.", "Gaussian-process model of a hybrid's correction to the bands, 3 runs: 2 s each on 4 vCPUs (Intel Xeon), summing to 6 s.", "HSE06+SOC single point with band energies, 2 runs (20 atoms, 18 k-points, light settings): 1.7 min (bands at 12 k-points) and 2.5 min (bands at 18 k-points) on 16 vCPUs (AMD EPYC).", "BoltzTraP2, band interpolation and Boltzmann transport (20 atoms, 8 bands, 302 irreducible k-points): 4 s on 4 vCPUs (Intel Xeon).", "BoltzTraP2, band interpolation and search for valleys (20 atoms, 8 bands, 302 irreducible k-points): 3 s on 4 vCPUs (Intel Xeon).", "Together these used 2.0 vCPU-hours."]}}